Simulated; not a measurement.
{"formula": "Zr6MnSi2", "space_group": "P-62m", "property": "relaxed structure and formation energy", "method": {"name": "r²SCAN", "program": "dft", "known_error": "On magnetic metals in our tests, it missed measured formation enthalpies by 0.08 eV per atom and volumes by 2% on average. Its competing phases and elements may have used any of our builds. Put on one zero, their energies agreed within 0.13 meV per atom in nine of ten, but about one magnetic run in fifty ended in another state."}, "notes": ["The hull is built from a list of measured and predicted phases of these elements, in the same method. Most of those were relaxed by a learned potential and then loosely by DFT, which in a few left the potential's cell as it was.", "In our tests the cohesive energies of 22 transition metals missed by 0.4 eV per atom on average, and a compound carries its elements' errors in proportion.", "The states at the Fermi level are averaged over about 0.1 eV.", "A label such as Zr1 counts that element's sites, in the structure's order.", "The formation energy is relative to ω-Zr (lower in r²SCAN than its usual form), antiferromagnetic δ-Mn (lower in r²SCAN than its usual form) and diamond Si.", "Our list of phases has no other structure of this formula, so none was compared.", "r²SCAN can give a metal moments that are too large, or that the real one lacks, and can choose the wrong order."], "values": {"formation_energy_eV_per_atom": -0.477, "energy_above_hull_meV_per_atom": 102, "cohesive_energy_eV_per_atom": 5.67, "band_gap_eV": 0.0, "states_at_fermi_level_per_eV_per_atom": 0.89, "unenhanced_sommerfeld_coefficient_mJ_per_K2_per_mol_of_atoms": 2.09, "density_g_per_cm3": 6.14, "volume_Å3_per_atom": 19.78, "magnetic_order": "ferromagnetic", "kind_of_order_is_decided_in_this_method": true, "net_moment_μB_per_formula_unit": 2.2, "dimensions_of_bonding": 3, "is_polar": false, "nearest_neighbours_Å": {"Zr–Mn": 2.64, "Zr–Si": 2.83}, "neighbours": {"Zr1": "4 Si at 2.91 Å, 1 Mn at 3.07 Å and 8 Zr (2 at 3.11, 4 at 3.26 and 2 at 3.72 Å)", "Zr2": "2 Mn at 2.64 Å, 2 Si at 2.83 Å and 10 Zr (8 at 3.11 to 3.26 and 2 at 3.72 Å)", "Mn": "9 Zr (6 at 2.64 and 3 at 3.07 Å)", "Si": "9 Zr (3 at 2.83 and 6 at 2.91 Å)"}, "shortest_distances_of_other_pairs_Å": {"Mn–Mn": 3.72, "Si–Si": 3.72}, "lowest_mixture_of_other_formulas": [{"formula": "Zr2Si", "space_group": "I4/mcm", "share_of_atoms": 0.667, "formation_energy_eV_per_atom": -0.827, "structure_is_from": "the Materials Project"}, {"formula": "ZrMn2", "space_group": "P6_3/mmc", "share_of_atoms": 0.167, "formation_energy_eV_per_atom": -0.171, "structure_is_from": "the Materials Project"}, {"formula": "Zr", "share_of_atoms": 0.167}], "energy_above_that_mixture_meV_per_atom": 102}, "structure": {"cell": {"a": 7.435, "c": 3.718}, "sites": [["Zr", "3f", 0.4123, 0, 0], ["Zr", "3g", 0.7475, 0, 0.5], ["Mn", "1a", 0, 0, 0], ["Si", "2d", "1/3", "2/3", 0.5]], "relaxed_in": "r²SCAN", "before_relaxation": {"source": "a guess, made by putting other elements into a known structure and scaling its cell", "space_group": "P-62m", "cell": {"a": 7.743, "c": 3.349}, "sites": [["Zr", "3f", 0.3799, 0, 0], ["Zr", "3g", 0.7611, 0, 0.5], ["Mn", "1a", 0, 0, 0], ["Si", "2d", "1/3", "2/3", 0.5]]}}, "notes_on_the_results": {"notes": ["DFT reaches this structure both by itself and after a learned potential has taken the relaxation's first steps. No distortion of lower symmetry was looked for, except any that an order of spins or orbitals brings, so the crystal may be unstable against one."]}, "run_times": {"relaxation_and_ground_state": ["The learned potential PET-OMat, first guess at the structure, which DFT may not use (9 atoms): 12 s on 4 vCPUs (AMD EPYC).", "r²SCAN single point, 12 runs (9 atoms): from 12 s (63 k-points, spin-polarised) to 42 s (624 k-points, spin-polarised) on 4 vCPUs (AMD EPYC), summing to 5.0 min.", "r²SCAN single point, 7 runs (spin-polarised): from 19 s (18 atoms, 162 k-points, light settings) to 2.1 min (36 atoms, 144 k-points, light settings) on 16 vCPUs (AMD EPYC), summing to 5.3 min.", "r²SCAN relaxation, 2 runs (spin-polarised): 19 s (9 atoms, 250 k-points, 6 steps) and 44 s (18 atoms, 112 k-points, 4 steps) on 16 vCPUs (AMD EPYC).", "r²SCAN relaxation, 2 runs (9 atoms, spin-polarised): 20 s (112 k-points, 2 steps) and 42 s (128 k-points, 6 steps) on 4 vCPUs (AMD EPYC).", "r²SCAN single point, 2 runs (18 atoms, spin-polarised, light settings): 50 s (150 k-points) and 68 s (216 k-points) on 16 vCPUs (AMD EPYC).", "r²SCAN single point with band energies (9 atoms, 624 k-points, bands at 132 k-points, spin-polarised): 16 s on 16 vCPUs (AMD EPYC).", "Together these used 2.7 vCPU-hours."]}}